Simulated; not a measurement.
{"formula": "C14H16N6NiO4S2", "space_group": "P-1", "property": "band gap and magnetic moments under pressure", "method": {"name": "r²SCAN+rVV10, from cells of slightly less and more volume with the shape and atoms relaxed, at 0 K", "program": "dft", "known_error": "In our tests of r²SCAN on nine mostly stiff crystals without moments, the gap's dE/d ln V was on average 1.0 eV from the measured one and its dE/dP 7 meV per GPa, though a soft crystal's error per GPa can be many times that, and those tests say nothing of a magnet's slopes."}, "notes": ["Its molecules, chains or layers are only weakly bound to one another, so the modulus, and any slope per GPa, is rough.", "The remaining notes are on the crystal's structure and ground state.", "Without a U, the gap in r²SCAN+rVV10 of a compound with moments on an open d shell can be several times too narrow.", "r²SCAN+rVV10 can choose the wrong magnetic order, or give one to a crystal that really has none."], "caution": "The crystal's structure or ground state is in some doubt; see the notes after the results.", "values": {"gap_slope_with_pressure_meV_per_GPa": -91.4, "gap_slope_with_log_volume_eV": 1.33, "least_direct_gap_slope_with_log_volume_eV": 1.52, "log_moment_slope_with_log_volume": 0.01, "hydrostatic_bulk_modulus_GPa": 14.5}, "structure": {"cell": {"a": 7.439, "b": 7.864, "c": 8.833, "alpha": 73.93, "beta": 70.65, "gamma": 66.05}, "sites": [["Ni", "1a", 0, 0, 0], ["C", "2i", 0.0041, 0.2522, 0.3757], ["C", "2i", 0.0454, 0.1784, 0.2369], ["C", "2i", 0.1533, 0.3156, 0.4021], ["C", "2i", 0.1753, 0.7444, 0.5059], ["C", "2i", 0.2552, 0.8785, 0.676], ["C", "2i", 0.3084, 0.8082, 0.5332], ["C", "2i", 0.4268, 0.7692, 0.0693], ["O", "2i", 0.044, 0.2477, 0.8635], ["O", "2i", 0.168, 0.3039, 0.5406], ["N", "2i", 0.0803, 0.8873, 0.7882], ["N", "2i", 0.274, 0.3795, 0.269], ["N", "2i", 0.2907, 0.8838, 0.0185], ["H", "2i", 0.0678, 0.2599, 0.7453], ["H", "2i", 0.187, 0.165, 0.1444], ["H", "2i", 0.1616, 0.2655, 0.874], ["H", "2i", 0.2092, 0.6918, 0.3948], ["H", "2i", 0.248, 0.4123, 0.157], ["H", "2i", 0.354, 0.9299, 0.7033], ["H", "2i", 0.3804, 0.4219, 0.2796], ["H", "2i", 0.4526, 0.8019, 0.4463], ["S", "2i", 0.3854, 0.3941, 0.8605]], "relaxed_in": "r²SCAN+rVV10", "starting_structure": "a measured one from the Crystallography Open Database"}, "ground_state": {"method": "r²SCAN+rVV10", "program": "dft", "energy_above_hull_meV_per_atom": 182, "band_gap_eV": 2.77, "magnetic_order": "ferromagnetic", "kind_of_order_is_decided_in_this_method": false}, "notes_on_the_results": {"notes": ["With 2% less and more volume (steps of 0.02 in ln V), and the shape and atoms relaxed, in the same magnetic order, the pressure changes by +0.31 and −0.27 GPa, which is a bulk modulus of 14.5 GPa. Each 1% of volume changes a by 0.33%, b by 0.38% and c by 0.16%, and the angles too.", "The r²SCAN+rVV10 gap changes by −27 meV when squeezed and by +26 meV when stretched, so dE/d ln V is 1.33 eV and dE/dP is −91.4 meV per GPa.", "The least direct gap changes by −32 meV when squeezed and by +29 meV when stretched, so its dE/d ln V is 1.52 eV and its dE/dP is −104.3 meV per GPa.", "The integral of the spin density's size, which is 0.05 μB per atom, changes by −0.01% when squeezed and by +0.02% when stretched, so d ln m/d ln V is 0.01. The net moment doesn't change.", "The remaining notes are on the crystal's structure and ground state.", "Its volume ends 8% smaller than in the measured structure from which it began. The calculation leaves out thermal and zero-point expansion.", "The magnetic order is undecided, since the lowest states are too close to rank with confidence. The spins lie 7.4 Å or more apart and hardly couple, so they would be paramagnetic at all but the lowest temperatures."]}, "run_times": {"this_property": ["r²SCAN+rVV10 relaxation in a fixed cell, 11 runs (43 atoms, 100 k-points, spin-polarised): from 55 s (1 step) to 4.8 min (9 steps) on 16 vCPUs, summing to 29 min.", "r²SCAN+rVV10 single point with band energies, 3 runs (43 atoms, 100 k-points, bands at 53 k-points, spin-polarised): 58 to 65 s each on 16 vCPUs (Intel Xeon), summing to 3.1 min.", "Together these used 8.5 vCPU-hours."]}}